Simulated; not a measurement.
{"material": "amorphous SiO₂/largely crystalline HfO₂ with an oxide layer of 75% Nb and 25% Ga", "family": "dipole layers between amorphous silica and largely crystalline hafnia", "design": {"dopant": "Ga", "codopant": "Nb", "share": 75}, "added_cations_1e14_per_cm2": {"Ga": 1.81, "Nb": 5.44}, "method": "Learned potentials made this structure. NEP89 quenched the two films, and PET-MAD relaxed them, and then, with every mass set to 25 u, melted the middle of the stack at 5000 K, held it at 3200 K for 4.5 ps, cooled it to 1400 K in 9 ps and then to 100 K, and relaxed it. r²SCAN at 500 eV (PAW, Γ point, dipole correction) then relaxed it for up to 12 steps, towards 0.12 eV/Å. Atoms tagged 0 stayed where the potentials put them, and those tagged 2 moved as one body. The undoped stacks' and crystalline oxides' values were calculated beforehand in the DFT code, with the same PAW files. A threshold shift is the vacuum step of a blank, which is the same stack with a layer of HfO₂, less this stack's.", "check_against_measurements": "This method missed its check: for six elements, differences between mean shifts were 0.32 V off, where 0.25 was allowed and predicting no change gives 0.44. That supports a large change's direction, and not its size. The other quantities are unchecked. No measured shift was compared for Ga. No measured shift was compared for Nb.", "limits": "There is no silicon channel, gate metal or fixed charge, and the layer was put at the interface by hand. The potentials have no explicit long-range electrostatics. PET-MAD's energies favour large dipoles more than r²SCAN's do, so it probably exaggerates differences between layers. The slab's free faces can set its gap. The melt's height is fixed by an assumed volume for each oxide, which the added thickness mostly repeats.", "note": "This is one small glass. Its step scatters from glass to glass by 0.6 to 1.2 V, depending on the layer, so only the mean of many is a prediction. A state's shares are as the DFT code divides it among the atoms, and another division would give other shares.", "zero_of_the_shifts": "The blank only adds HfO₂ to HfO₂, which should shift nothing, yet its vacuum step lies 0.26 ± 0.05 V from that of the stack with no layer, for an unknown cause. So the zero of these shifts is unsure by about that much, and those from the blank were mostly more negative than the measured ones. This layer's mean shift is negative from the blank and positive from the stack with no layer, so the calculation doesn't show which way it moves a threshold.", "threshold_shift_of_all_cells_V": {"mean": -0.053, "standard_error": 0.064, "cells": 125, "mean_from_the_stack_with_no_layer": 0.201}, "r2SCAN": {"vacuum_step_hafnia_less_silica_eV": -0.387, "slab_gap_eV": 2.839, "highest_filled_state_shares": {"O": 0.96, "Si": 0.0, "Hf": 0.04, "Nb": 0.0, "Ga": 0.0}, "lowest_empty_state_shares": {"O": 0.31, "Si": 0.01, "Hf": 0.02, "Nb": 0.65, "Ga": 0.0}, "threshold_shift_V": -1.162, "largest_force_left_eV_per_angstrom": 0.112, "dopants": {"Ga": {"effective_coordination_number": 4.22, "oxygen_bond_angstrom": 1.898, "share_of_its_oxygens_on_Si": 0.25, "share_of_its_oxygens_on_Hf": 0.75}, "Nb": {"effective_coordination_number": 4.53, "oxygen_bond_angstrom": 1.911, "share_of_its_oxygens_on_Si": 0.35, "share_of_its_oxygens_on_Hf": 0.46}}, "Si_O_Si_bridges": 40, "oxygens_on_one_Si": 16, "O_O_bonds": 0}, "structure_from_the_learned_potentials": {"cell_angstrom": [10.5, 10.5, 30.0], "elements": "O O Si O O O O O O O Si O O O Si Si O O Si Si O O Si Si O O Si O Si Si O Si Si Si Si Si O Si Si O Si O Si O O O O O Si O O O O O O Si O O O O O O O Si O O Si O O O O O Hf O O Hf O O O O O Hf Hf Hf O Hf O O O O Hf O O O Hf O O Hf Hf O O O O O O O Hf O O O Hf Hf Hf O O O O O O O O Hf O O O Hf Hf Hf O Hf O Hf O O Hf O O O O Hf Hf Hf O O O O O O O Nb O Ga Nb Nb O O O O O O Nb Nb O O O O Ga O O Nb", "tags": "01011101001011010000100101111100011100000000010100001111011111011111100021121221221111222221221111221121121221112112212122112112122221121122122111111111111111111111111111", "positions_angstrom": [[8.918, 8.432, 8.613], [2.966, 0.831, 12.389], [9.775, 1.052, 7.379], [7.596, 9.939, 10.34], [9.776, 8.722, 11.08], [5.405, 0.583, 11.296], [4.837, 8.443, 8.211], [6.988, 9.692, 15.042], [6.283, 1.078, 8.827], [0.777, 1.049, 6.792], [6.597, 5.623, 14.216], [5.702, 6.305, 5.782], [0.242, 0.732, 11.393], [5.119, 6.702, 10.258], [7.134, 6.383, 6.655], [10.156, 9.973, 12.174], [3.78, 4.45, 5.527], [2.109, 9.531, 5.667], [1.842, 8.138, 6.508], [5.511, 2.351, 8.181], [6.579, 8.795, 12.878], [2.535, 3.349, 7.481], [4.111, 5.93, 6.178], [7.99, 3.708, 10.646], [6.579, 3.515, 7.958], [0.778, 9.117, 12.944], [0.453, 1.634, 10.082], [1.287, 5.114, 16.064], [7.874, 9.21, 13.721], [8.403, 8.549, 10.134], [4.159, 5.885, 7.802], [8.142, 3.76, 7.68], [2.794, 3.078, 9.05], [8.914, 3.956, 13.588], [1.021, 4.479, 10.814], [4.779, 3.388, 18.642], [8.94, 2.442, 7.08], [2.239, 0.499, 6.365], [9.228, 8.556, 7.022], [8.087, 7.658, 6.253], [5.133, 6.892, 8.645], [8.111, 5.044, 6.655], [3.501, 2.99, 6.217], [4.367, 2.756, 9.25], [4.866, 2.257, 6.707], [0.133, 3.164, 10.444], [2.849, 6.98, 5.859], [6.747, 4.728, 10.801], [3.508, 9.333, 8.54], [3.264, 0.193, 7.646], [6.653, 6.576, 8.197], [2.259, 8.384, 8.077], [7.628, 7.273, 10.763], [0.188, 5.864, 10.816], [1.658, 4.289, 12.297], [3.96, 10.36, 11.516], [0.204, 7.961, 6.565], [2.296, 4.404, 9.815], [7.529, 2.143, 10.773], [6.05, 6.207, 12.785], [3.222, 5.633, 14.619], [8.8, 10.345, 12.996], [8.663, 4.085, 9.191], [6.718, 0.797, 10.357], [3.446, 9.772, 10.098], [8.887, 3.936, 11.992], [6.397, 6.264, 11.185], [1.981, 1.747, 9.556], [8.237, 2.635, 14.291], [9.102, 10.183, 6.77], [2.8, 1.732, 5.434], [9.939, 0.973, 8.999], [10.398, 8.094, 24.139], [10.083, 8.075, 19.86], [8.638, 0.228, 20.959], [6.897, 2.846, 24.142], [1.716, 10.435, 20.921], [1.65, 4.139, 24.513], [3.397, 1.371, 22.752], [10.337, 3.781, 14.379], [10.396, 9.345, 22.556], [3.397, 2.845, 24.139], [7.035, 1.347, 20.433], [10.349, 9.907, 20.346], [4.149, 7.974, 15.273], [10.424, 4.077, 20.438], [8.648, 1.7, 24.566], [3.397, 6.622, 22.754], [6.898, 6.621, 22.753], [8.646, 9.389, 24.514], [8.648, 5.509, 23.041], [3.75, 7.839, 20.153], [10.398, 6.623, 22.75], [1.646, 1.698, 24.564], [6.914, 2.936, 15.918], [5.234, 0.312, 20.851], [8.358, 3.913, 16.974], [7.628, 4.181, 18.919], [3.398, 8.095, 24.141], [5.147, 1.699, 24.565], [7.788, 8.432, 17.908], [0.339, 2.595, 16.769], [10.397, 1.372, 22.753], [1.111, 2.795, 19.538], [5.965, 1.3, 16.497], [5.148, 6.949, 24.566], [2.683, 6.733, 16.323], [6.896, 9.344, 22.557], [10.396, 4.096, 22.559], [8.438, 1.257, 16.337], [9.036, 6.857, 18.818], [6.046, 7.316, 17.226], [6.899, 8.094, 24.14], [1.454, 5.424, 20.823], [8.578, 2.825, 20.081], [5.143, 4.14, 24.514], [8.644, 4.141, 24.516], [3.099, 10.376, 18.565], [6.898, 1.372, 22.754], [7.227, 0.521, 18.674], [8.65, 6.948, 24.566], [5.147, 0.258, 23.041], [5.555, 9.338, 17.181], [1.421, 8.178, 15.73], [3.397, 4.095, 22.556], [1.486, 1.514, 18.097], [4.232, 0.42, 16.951], [1.646, 0.259, 23.038], [3.925, 4.529, 19.336], [5.147, 5.509, 23.041], [5.147, 9.389, 24.514], [8.646, 0.26, 23.041], [6.897, 4.094, 22.558], [7.089, 6.128, 18.578], [3.558, 9.736, 20.404], [1.645, 9.389, 24.512], [9.55, 6.635, 16.762], [8.71, 5.472, 20.56], [3.398, 9.343, 22.556], [10.398, 2.845, 24.142], [2.865, 6.184, 19.545], [1.646, 5.509, 23.041], [1.646, 6.949, 24.566], [2.366, 0.804, 16.209], [5.902, 3.89, 17.545], [5.971, 4.21, 14.698], [2.627, 2.894, 14.417], [8.889, 7.983, 13.993], [4.253, 0.188, 14.755], [2.378, 1.117, 14.236], [9.382, 9.411, 16.231], [9.842, 1.908, 15.304], [10.096, 7.915, 15.517], [0.792, 7.274, 12.085], [8.201, 5.314, 14.07], [1.711, 6.671, 18.108], [0.618, 6.36, 13.746], [0.532, 1.012, 14.23], [9.907, 4.919, 18.605], [0.143, 0.228, 18.593], [5.06, 9.06, 14.155], [1.76, 4.684, 14.146], [2.433, 7.183, 11.67], [4.25, 6.634, 17.635], [6.489, 6.745, 15.393], [5.975, 2.992, 19.754], [10.26, 4.415, 16.855], [4.081, 9.113, 12.576], [3.83, 2.229, 18.019], [7.532, 10.207, 17.021]]}, "structure_after_r2SCAN": {"cell_angstrom": [10.5, 10.5, 30.0], "elements": "O O Si O O O O O O O Si O O O Si Si O O Si Si O O Si Si O O Si O Si Si O Si Si Si Si Si O Si Si O Si O Si O O O O O Si O O O O O O Si O O O O O O O Si O O Si O O O O O Hf O O Hf O O O O O Hf Hf Hf O Hf O O O O Hf O O O Hf O O Hf Hf O O O O O O O Hf O O O Hf Hf Hf O O O O O O O O Hf O O O Hf Hf Hf O Hf O Hf O O Hf O O O O Hf Hf Hf O O O O O O O Nb O Ga Nb Nb O O O O O O Nb Nb O O O O Ga O O Nb", "tags": "01011101001011010000100101111100011100000000010100001111011111011111100021121221221111222221221111221121121221112112212122112112122221121122122111111111111111111111111111", "positions_angstrom": [[8.918, 8.432, 8.613], [3.034, 0.842, 12.36], [9.775, 1.052, 7.379], [7.632, 9.963, 10.326], [9.805, 8.764, 11.064], [5.446, 0.588, 11.288], [4.837, 8.443, 8.211], [7.116, 9.714, 15.025], [6.283, 1.078, 8.827], [0.777, 1.049, 6.792], [6.718, 5.659, 14.199], [5.702, 6.305, 5.782], [0.293, 0.764, 11.379], [5.141, 6.706, 10.259], [7.134, 6.383, 6.655], [10.22, 10.002, 12.157], [3.78, 4.45, 5.527], [2.109, 9.531, 5.667], [1.842, 8.138, 6.508], [5.511, 2.351, 8.181], [6.697, 8.849, 12.844], [2.535, 3.349, 7.481], [4.111, 5.93, 6.178], [8.014, 3.723, 10.654], [6.579, 3.515, 7.958], [0.846, 9.144, 12.912], [0.463, 1.658, 10.066], [1.481, 5.17, 16.017], [7.989, 9.237, 13.708], [8.43, 8.57, 10.138], [4.159, 5.885, 7.802], [8.142, 3.76, 7.68], [2.794, 3.078, 9.05], [9.036, 4.006, 13.558], [1.042, 4.523, 10.788], [5.018, 3.469, 18.592], [8.94, 2.442, 7.08], [2.239, 0.499, 6.365], [9.228, 8.556, 7.022], [8.087, 7.658, 6.253], [5.133, 6.892, 8.645], [8.111, 5.044, 6.655], [3.501, 2.99, 6.217], [4.367, 2.756, 9.25], [4.866, 2.257, 6.707], [0.165, 3.195, 10.42], [2.849, 6.98, 5.859], [6.768, 4.738, 10.81], [3.508, 9.333, 8.54], [3.264, 0.193, 7.646], [6.653, 6.576, 8.197], [2.259, 8.384, 8.077], [7.66, 7.284, 10.743], [0.208, 5.907, 10.779], [1.701, 4.379, 12.262], [4.01, 10.355, 11.504], [0.204, 7.961, 6.565], [2.312, 4.423, 9.786], [7.558, 2.156, 10.777], [6.127, 6.253, 12.786], [3.375, 5.737, 14.526], [8.891, 10.4, 12.998], [8.663, 4.085, 9.191], [6.749, 0.813, 10.351], [3.464, 9.778, 10.093], [8.951, 3.977, 11.961], [6.43, 6.281, 11.179], [1.988, 1.746, 9.536], [8.379, 2.675, 14.238], [9.102, 10.183, 6.77], [2.8, 1.732, 5.434], [9.939, 0.973, 8.999], [10.692, 8.26, 24.08], [10.318, 8.198, 19.788], [8.944, 0.382, 20.902], [7.192, 3.012, 24.083], [1.992, 10.589, 20.859], [1.945, 4.306, 24.455], [3.692, 1.537, 22.693], [10.472, 3.854, 14.337], [10.69, 9.512, 22.497], [3.692, 3.011, 24.081], [7.317, 1.452, 20.388], [10.627, 10.011, 20.312], [4.304, 8.069, 15.292], [10.69, 4.232, 20.392], [8.942, 1.866, 24.507], [3.692, 6.788, 22.695], [7.193, 6.787, 22.695], [8.94, 9.555, 24.455], [8.942, 5.675, 22.982], [3.969, 7.985, 20.07], [10.693, 6.79, 22.691], [1.941, 1.864, 24.505], [7.1, 2.99, 15.881], [5.507, 0.449, 20.792], [8.573, 3.978, 16.896], [7.87, 4.277, 18.859], [3.692, 8.261, 24.082], [5.441, 1.865, 24.506], [8.001, 8.496, 17.842], [0.556, 2.666, 16.721], [10.691, 1.538, 22.694], [1.343, 2.938, 19.467], [6.176, 1.343, 16.454], [5.442, 7.115, 24.507], [2.857, 6.807, 16.292], [7.191, 9.51, 22.498], [10.691, 4.262, 22.5], [8.638, 1.327, 16.287], [9.266, 6.969, 18.769], [6.24, 7.383, 17.22], [7.193, 8.26, 24.082], [1.727, 5.562, 20.762], [8.819, 2.967, 20.046], [5.438, 4.306, 24.455], [8.938, 4.307, 24.457], [3.316, 10.488, 18.522], [7.192, 1.538, 22.695], [7.503, 0.589, 18.636], [8.944, 7.114, 24.507], [5.442, 0.425, 22.982], [5.752, 9.408, 17.205], [1.605, 8.249, 15.698], [3.692, 4.261, 22.497], [1.721, 1.612, 18.076], [4.439, 0.483, 16.91], [1.94, 0.425, 22.98], [4.167, 4.611, 19.29], [5.442, 5.675, 22.982], [5.441, 9.555, 24.455], [8.94, 0.426, 22.982], [7.191, 4.26, 22.499], [7.304, 6.217, 18.557], [3.831, 9.879, 20.368], [1.94, 9.556, 24.453], [9.754, 6.74, 16.696], [8.997, 5.628, 20.52], [3.692, 9.51, 22.498], [10.692, 3.011, 24.083], [3.135, 6.294, 19.473], [1.941, 5.676, 22.982], [1.94, 7.115, 24.507], [2.573, 0.889, 16.163], [6.131, 3.975, 17.484], [6.11, 4.234, 14.656], [2.778, 2.972, 14.351], [9.003, 8.005, 13.929], [4.442, 0.268, 14.681], [2.532, 1.184, 14.216], [9.547, 9.476, 16.137], [10.03, 1.989, 15.276], [10.284, 7.981, 15.423], [0.837, 7.299, 12.059], [8.323, 5.368, 14.026], [1.911, 6.728, 18.07], [0.736, 6.444, 13.756], [0.692, 1.061, 14.206], [10.097, 5.009, 18.536], [0.378, 0.333, 18.55], [5.188, 9.112, 14.111], [1.923, 4.75, 14.112], [2.466, 7.235, 11.599], [4.441, 6.693, 17.601], [6.621, 6.775, 15.381], [6.226, 3.07, 19.684], [10.457, 4.467, 16.807], [4.165, 9.109, 12.551], [4.07, 2.318, 17.953], [7.736, 10.271, 16.981]]}, "run_times": ["melt and quench of 2 cells with the learned potential PET-MAD, 64 runs (170 atoms): 2,083 to 6,668 s each on 4 vCPUs (AMD EPYC, Intel Xeon).", "r²SCAN relaxation, 128 runs (170 atoms): 102 to 1,479 s each on 16 vCPUs (AMD EPYC, Intel Xeon).", "HSE06 single point, 4 runs (170 atoms): 487 to 857 s each on 16 vCPUs (AMD EPYC, Intel Xeon)."]}